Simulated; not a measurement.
{"formula": "DyAl3C3", "space_group": "P6_3/mmc", "property": "band gap", "method": {"name": "HSE06, without phonons or spin–orbit coupling", "program": "our DFT code", "known_error": "In our tests on six semiconductors with 4f electrons in the core, HSE06's gap was narrower than the measured one, mostly an edge of absorption, by 0.35 eV on average and by up to 0.6."}, "notes": ["Real 4f levels can lie within the gap, and absorb light below it.", "The remaining notes are on the crystal's structure and ground state.", "Dy is calculated as trivalent, with its 4f electrons held in the core, so their moment and levels are left out. Its PAW file is pslibrary's, regenerated with an added f projector that was set by agreement with VASP."], "values": {"band_gap_eV": 0.48, "gap_type": "indirect", "valence_top_at": "Γ", "conduction_bottom_at": "M", "least_direct_gap_eV": 1.54, "least_direct_gap_at": "M"}, "structure": {"cell": {"a": 3.419, "c": 17.266}, "sites": [["Dy", "2a", 0, 0, 0], ["Al", "2c", "1/3", "2/3", 0.25], ["Al", "4f", "1/3", "2/3", 0.6341], ["C", "2d", "1/3", "2/3", 0.75], ["C", "4f", "1/3", "2/3", 0.0933]], "relaxed_in": "r²SCAN", "starting_structure": "a calculated one from the Materials Project"}, "ground_state": {"method": "r²SCAN", "program": "our DFT code", "energy_above_hull_meV_per_atom": 0, "band_gap_eV": 0.12, "magnetic_order_without_4f_moments": "none"}, "run_times": {"this_property": ["Our DFT code, HSE06 single point (14 atoms, 128 k-points): 24 s on 16 vCPUs (AMD EPYC)."]}}